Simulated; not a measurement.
{"formula": "C24H20N2O10", "space_group": "P1", "property": "band gap", "method": {"name": "HSE06, without phonons or spin–orbit coupling, but for the values that name the coupling", "program": "dft", "known_error": ""}, "notes": ["Coordinates of k are in the reciprocal axes of the conventional cell."], "values": {"band_gap_eV": 3.26, "gap_type": "indirect, but nearly direct", "valence_top_at": "zone-boundary point k = (0.5, 0.5, 0)", "conduction_bottom_at": "zone-boundary point k = (0.5, 0, 0.5)", "least_direct_gap_eV": 3.28, "least_direct_gap_at": "zone-boundary point k = (0.5, 0.5, 0.5)", "band_gap_with_spin_orbit_eV": 3.26}, "structure": {"cell": {"a": 4.928, "b": 10.126, "c": 11.321, "alpha": 74.09, "beta": 82.23, "gamma": 78.07}, "sites": [["C", "1a", 0, 0, 0], ["C", "1a", 0.002, 0.5021, 0.704], ["C", "1a", 0.0319, 0.8394, 0.0497], ["C", "1a", 0.1136, 0.281, 0.3449], ["C", "1a", 0.1703, 0.0335, 0.3545], ["C", "1a", 0.1962, 0.4116, 0.2987], ["C", "1a", 0.1919, 0.0328, 0.8834], ["C", "1a", 0.2215, 0.747, 0.6329], ["C", "1a", 0.263, 0.1618, 0.3065], ["C", "1a", 0.333, 0.6341, 0.5828], ["C", "1a", 0.4259, 0.4228, 0.2154], ["C", "1a", 0.4991, 0.1776, 0.2214], ["C", "1a", 0.5474, 0.1429, 0.5661], ["C", "1a", 0.5495, 0.4764, 0.8785], ["C", "1a", 0.5789, 0.3054, 0.1771], ["C", "1a", 0.5829, 0.6328, 0.4886], ["C", "1a", 0.6517, 0.5988, 0.8462], ["C", "1a", 0.6704, 0.3657, 0.824], ["C", "1a", 0.8018, 0.1436, 0.4748], ["C", "1a", 0.8721, 0.8138, 0.1765], ["C", "1a", 0.8808, 0.6152, 0.7571], ["C", "1a", 0.8953, 0.3773, 0.7379], ["C", "1a", 0.9394, 0.025, 0.4376], ["C", "1a", 0.9941, 0.7383, 0.7181], ["H", "1a", 0.0783, 0.5005, 0.3294], ["H", "1a", 0.2575, 0.079, 0.0597], ["H", "1a", 0.2831, 0.943, 0.3241], ["H", "1a", 0.2709, 0.0188, 0.7143], ["H", "1a", 0.3193, 0.4351, 0.5824], ["H", "1a", 0.3195, 0.8383, 0.6033], ["H", "1a", 0.4083, 0.8057, 0.1011], ["H", "1a", 0.3722, 0.4645, 0.946], ["H", "1a", 0.4883, 0.5239, 0.1795], ["H", "1a", 0.5568, 0.684, 0.8877], ["H", "1a", 0.5824, 0.2711, 0.8484], ["H", "1a", 0.6178, 0.0867, 0.1941], ["H", "1a", 0.7622, 0.3151, 0.1128], ["H", "1a", 0.7738, 0.3521, 0.4542], ["H", "1a", 0.7839, 0.0419, 0.9794], ["H", "1a", 0.8562, 0.9298, 0.4747], ["H", "1a", 0.8912, 0.7466, 0.3511], ["H", "1a", 0.902, 0.8263, 0.7562], ["H", "1a", 0.9258, 0.801, 0.9902], ["H", "1a", 0.9924, 0.2934, 0.6956], ["O", "1a", 0.0226, 0.7578, 0.2697], ["O", "1a", 0.071, 0.0597, 0.0879], ["O", "1a", 0.1195, 1.0013, 0.7893], ["O", "1a", 0.3098, 0.772, 0.0482], ["O", "1a", 0.3973, 0.0827, 0.8839], ["O", "1a", 0.4281, 0.256, 0.5866], ["O", "1a", 0.4806, 0.0245, 0.612], ["O", "1a", 0.6179, 0.8497, 0.1867], ["O", "1a", 0.6475, 0.5301, 0.444], ["O", "1a", 0.7015, 0.7371, 0.4653], ["N", "1a", 0.2228, 0.5187, 0.618], ["N", "1a", 0.8886, 0.2649, 0.4287]], "relaxed_in": "r²SCAN+rVV10", "starting_structure": "a measured one from the Crystallography Open Database"}, "ground_state": {"method": "r²SCAN+rVV10", "program": "dft", "energy_above_hull_meV_per_atom": 198, "band_gap_eV": 2.36, "magnetic_order": "none"}, "notes_on_the_results": {"notes": ["Spin–orbit coupling doesn't change the gap in r²SCAN on this structure, and so is taken not to change HSE06's."]}, "run_times": {"this_property": ["HSE06 single point with band energies (56 atoms, 20 k-points, bands at 6 k-points): 44 s on 32 vCPUs (AMD EPYC).", "r²SCAN single point, 2 runs (56 atoms): 12 s (20 k-points) and 30 s (84 k-points) on 16 vCPUs (AMD EPYC).", "r²SCAN single point with band energies, 2 runs (56 atoms, 20 k-points): 23 s (bands at 40 k-points) and 37 s (bands at 82 k-points) on 16 vCPUs (AMD EPYC).", "r²SCAN+SOC single point with band energies (56 atoms, 20 k-points, with a search for the band edges over many further k-points): 2.3 min on 16 vCPUs (AMD EPYC).", "Together these used 87 vCPU-minutes.", "Of these, the runs added for a study of the band edges with spin–orbit coupling (methods run: r²SCAN, r²SCAN+SOC) used 64 vCPU-minutes.", "A calculation may also rest on runs that weren't added for it."]}}